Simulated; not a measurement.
{"formula": "Y4AuTeSe2", "space_group": "P2/m", "property": "relaxed structure and formation energy", "method": {"name": "r²SCAN+rVV10", "program": "our DFT code"}, "notes": ["A learned potential took the relaxation's first steps, and DFT finished it. No distortion of lower symmetry was looked for, except any that an order of spins or orbitals brings, so the crystal may be unstable against one.", "The values with spin–orbit coupling rest on a further run, with no atom moved. All the others leave it out. In our tests on six compounds, our DFT code and VASP differed by 0.01 eV per atom on average in the coupling's effect on the formation energy.", "The hull is built from a list of measured and predicted phases of these elements, in the same method. Most of those were relaxed by a learned potential and then loosely by DFT, which in a few left the potential's cell as it was.", "In our tests the cohesive energies of 22 transition metals missed by 0.4 eV per atom on average, and a compound carries its elements' errors in proportion.", "The states at the Fermi level are averaged over about 0.1 eV.", "A label such as Y1 counts that element's sites, in the structure's order.", "The formation energy is relative to hcp Y (ferromagnetic in r²SCAN+rVV10, unlike the real metal; the moments lower that metal by about 40 meV per Y atom), fcc Au, trigonal Te and trigonal Se.", "Our list of phases has no other structure of this formula, so none was compared."], "values": {"formation_energy_eV_per_atom": -1.631, "energy_above_hull_meV_per_atom": 50, "cohesive_energy_eV_per_atom": 5.27, "band_gap_eV": 0.0, "states_at_fermi_level_per_eV_per_atom": 0.51, "unenhanced_sommerfeld_coefficient_mJ_per_K2_per_mol_of_atoms": 1.21, "density_g_per_cm3": 6.79, "volume_Å3_per_atom": 25.62, "magnetic_order": "none", "formation_energy_with_spin_orbit_eV_per_atom": -1.644, "band_gap_with_spin_orbit_eV": 0.0, "states_at_fermi_level_with_spin_orbit_per_eV_per_atom": 0.48, "dimensions_of_bonding": 3, "is_polar": false, "nearest_neighbours_Å": {"Y–Se": 2.86, "Y–Au": 2.9, "Y–Te": 3.03}, "neighbours": {"Y1": "3 Se (2 at 2.86 and 1 at 2.99 Å), 1 Au at 2.93 Å and 2 Te at 3.03 Å", "Y2": "3 Se (1 at 2.88 and 2 at 3.00 Å), 2 Au at 2.90 Å and 1 Te at 3.03 Å [YSe₃Te, with angles of 85, 88, 90 and 177°]", "Au": "6 Y (4 at 2.90 and 2 at 2.93 Å) [octahedron, angles 86 to 94°]", "Te": "6 Y at 3.03 Å", "Se1": "6 Y (4 at 2.86 and 2 at 2.88 Å)", "Se2": "6 Y (2 at 2.99 and 4 at 3.00 Å)"}, "shortest_distances_of_other_pairs_Å": {"Y–Y": 3.99}, "lowest_mixture_of_other_formulas": [{"formula": "Y2TeSe", "space_group": "P6_3/mmc", "share_of_atoms": 0.5, "formation_energy_eV_per_atom": -1.85, "structure_is_by_analogy": true}, {"formula": "Y6AuSe5", "space_group": "C2/m", "share_of_atoms": 0.3, "formation_energy_eV_per_atom": -1.894, "structure_is_from": "Alexandria"}, {"formula": "YAu", "space_group": "Cmcm", "share_of_atoms": 0.2, "formation_energy_eV_per_atom": -0.939, "structure_is_from": "the Materials Project"}], "energy_above_that_mixture_meV_per_atom": 50}, "structure": {"cell": {"a": 7.254, "b": 4.058, "c": 7.333, "beta": 108.29}, "sites": [["Y", "2m", 0.2329, 0, 0.7387], ["Y", "2n", 0.2358, 0.5, 0.2481], ["Au", "1a", 0, 0, 0], ["Te", "1e", 0.5, 0.5, 0], ["Se", "1f", 0, 0.5, 0.5], ["Se", "1g", 0.5, 0, 0.5]], "relaxed_in": "r²SCAN+rVV10", "before_relaxation": {"source": "a calculated one from the Alexandria database", "space_group": "P2/m", "cell": {"a": 7.276, "b": 4.082, "c": 7.392, "beta": 108.12}, "sites": [["Y", "2m", 0.2337, 0, 0.7346], ["Y", "2n", 0.24, 0.5, 0.2529], ["Au", "1a", 0, 0, 0], ["Te", "1e", 0.5, 0.5, 0], ["Se", "1f", 0, 0.5, 0.5], ["Se", "1g", 0.5, 0, 0.5]]}}, "notes_on_the_results": {"notes": ["Through its 2 Te and 3 Se, Y1 shares edges with 8 Y, and corners with 9 Y (Y–Se/Te–Y 88 to 180°). Through its 1 Te and 3 Se, Y2 shares edges with 5 Y, and corners with 10 Y (Y–Se/Te–Y 85 to 180°). That count leaves out Au.", "No lower state came from starting with parallel or opposed spins."], "on_the_method": {"known_error": "On compounds with a large volume per atom in our tests, it missed measured formation enthalpies by 0.06 eV per atom and volumes by 1.7% on average. Its competing phases and elements may have used any of our builds. Put on one zero, their energies agreed within 0.13 meV per atom in nine of ten, but about one magnetic run in fifty ended in another state."}}, "run_times": {"relaxation_and_ground_state": ["The learned potential PET-MAD, first guess at the structure, which DFT may not use (8 atoms): 15 s on 4 vCPUs (AMD EPYC).", "Our DFT code, r²SCAN+rVV10 single point, 4 runs (8 atoms): from 10 s (160 k-points, light settings) to 14 s (48 k-points, spin-polarised) on 4 vCPUs (AMD EPYC), summing to 47 s.", "Our DFT code, r²SCAN+rVV10 single point, 9 runs: from 8 s (8 atoms, 150 k-points, spin-polarised, light settings) to 24 s (16 atoms, 80 k-points, spin-polarised, light settings) on 16 vCPUs (AMD EPYC), summing to 1.9 min.", "Our DFT code, r²SCAN+rVV10 relaxation (8 atoms, 200 k-points, 5 steps): 13 s on 16 vCPUs (AMD EPYC).", "Our DFT code, r²SCAN+rVV10 single point with band energies (8 atoms, 240 k-points, bands at 280 k-points): 15 s on 16 vCPUs (AMD EPYC).", "Our DFT code, r²SCAN+rVV10 single point with density of states (8 atoms, 96 k-points, 768-point k-mesh for the density of states): 13 s on 16 vCPUs (AMD EPYC).", "Our DFT code, r²SCAN+rVV10+SOC single point with density of states (8 atoms, 96 k-points, 768-point k-mesh for the density of states): 31 s on 16 vCPUs (AMD EPYC).", "Together these used 53 vCPU-minutes."]}}